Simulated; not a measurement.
{"formula": "NbPd2Au", "space_group": "Pm", "property": "Bader charges", "method": {"name": "r²SCAN, with Bader's analysis of the density", "program": "our DFT code", "known_error": "In our tests on over 100 crystals, our DFT code's and VASP's mean charges of an element differed by 0.01 e in the median, and by about 0.3 e at most, in perchlorates, where our DFT code's match a calculation with all the electrons."}, "notes": ["Sites are numbered by element in the order of the structure's list, and are given only where an element's atoms differ by 0.05 e or more.", "A Bader charge is not an oxidation state: in a salt it's usually smaller, and in an alloy it also counts how the atoms share the space.", "Our own script averages the atoms' charges, and gives any maximum of the density on a bond between two like atoms of a non-metal or metalloid to those atoms.", "Electrons between the atoms, as in an electride, count as an atom's unless the density has a maximum there.", "The values leave out spin–orbit coupling."], "structure": {"cell": {"a": 4.902, "b": 4.706, "c": 5.527, "beta": 90.05}, "sites": [["Nb", "1a", 0, 0, 0], ["Nb", "1b", 0.3118, 0.5, 0.5141], ["Pd", "1a", 0.0085, 0, 0.511], ["Pd", "1a", 0.501, 0, 0.76], ["Pd", "1b", 0.8229, 0.5, 0.7569], ["Pd", "1b", 0.8266, 0.5, 0.259], ["Au", "1a", 0.5044, 0, 0.2668], ["Au", "1b", 0.3174, 0.5, 0.0091]], "relaxed_in": "r²SCAN", "starting_structure": "a calculated one from the Alexandria database"}, "values": {"mean_charges_e": {"Nb": 1.53, "Pd": -0.44, "Au": -0.64}, "charges_of_unlike_sites_e": {"Pd1": -0.49, "Pd2": -0.41, "Pd3": -0.46, "Pd4": -0.42}, "mean_basin_volumes_Å3": {"Nb": 13.0, "Pd": 16.2, "Au": 18.3}}, "ground_state": {"method": "r²SCAN", "program": "our DFT code", "energy_above_hull_meV_per_atom": 25, "magnetic_order": "none"}, "run_times": {"this_property": ["Our DFT code, r²SCAN single point with Bader charges (8 atoms, 672 k-points): 24 s on 16 vCPUs (Intel Xeon)."]}}